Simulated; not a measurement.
{"step": "CH4* → CH3* + H*", "face": "ZrSi₂(021)", "about": "Part of a network of reactions for the thermal atomic layer deposition of ZrSi2 on itself. The slab was cut from the crystal at rev-vdW-DF2's lattice (a = 3.698, b = 14.789, c = 3.674 Å), and is 8.9 Å thick, with its lowest 56% of atoms held and Si outermost. In rev-vdW-DF2 it had the lowest surface energy, by only 2.8%, of 36 endings of 9 low-index faces that aren't polar, each in its smallest cell, at chemical potentials midway between those of the film's equilibria with its two neighbouring solids. In rev-vdW-DF2's tests of this slab with Cl, CO and an adatom, a finer k-mesh than the energies' moved an energy of adsorption by up to 0.02 eV (1.3%), a wider cell (where the site was the same) by 0.03 eV (2.3%), and more held layers by 0.10 eV (7.1%), where the percentages are of those energies' mean size. By rev-vdW-DF2's static energies this ending would take up more Si even at the film's Si-poor limit, so a lone fragment here binds to a face that would probably be partly covered.", "method": "Plane-wave PAW DFT in our DFT code. rev-vdW-DF2 made the structures and vibrations, from starts that learned potentials proposed, and r²SCAN+rVV10, optB88-vdW and RPBE are single points on those structures. optB88-vdW is close kin to rev-vdW-DF2, so their agreement shows little, and RPBE has no dispersion, so it binds large fragments too weakly. A star marks what is adsorbed. Each fragment is alone in its cell on a clean face, where a film that grows is crowded and rough. Energies are electronic, with no zero-point energy unless they say so. The slab is Zr18Si36, with its lowest 30 atoms held, in a cell of 0.92 nm² by 25 Å, with a dipole correction. Its k-mesh is 2×2 shifted for structures and 3×3 for energies, which are extrapolated from a Gaussian smearing of 0.2 eV. Each energy had a search for lower electronic states. rev-vdW-DF2's also tested for a magnet, and the other methods have spin only where it found one. Wavenumbers are with the slab held still, so by the reduced mass the stretch of a bond to one of its atoms is too low, by up to about half where that atom is much the lighter. Reactants and products are each at their lowest found, and apart, from runs that aren't among those timed here. Free molecules and solids were relaxed in rev-vdW-DF2 too, in cells and meshes of their own, and each method has one cutoff for them and the slab. Atoms count as bonded within 1.22 times the sum of their covalent radii plus 0.1 Å, and hollows of different stacking aren't told apart.", "search": "The learned potential PET-MAD began 18 scans and 40 guesses with the bonds half made, and refined the lowest, which it also tried at 24 other places. Another learned potential climbed from 32 copies of the lowest tops. DFT tried 2 of the lowest paths, and a lower one may exist. Moves between sites and conformers are taken to be faster than the step. One calculator jumped between all these structures, which is the likely cause of any warning on its trajectory's energy.", "known_errors": ["Against 15 barriers of small molecules on Ru, Rh, Ir and NiAl, derived from measurements (three are those of functionals that match molecular beams, one of them RPBE), the mean absolute error was 0.41 eV (46% of the mean size) in rev-vdW-DF2, 0.50 (55%) in r²SCAN+rVV10, 0.35 (39%) in optB88-vdW and 0.16 (18%) in RPBE. On average rev-vdW-DF2 put the 7 from the gas 0.56 eV (77%) too low, the 5 splittings on the surface 0.29 eV (31%) too low and the 3 recombinations 0.28 eV (22%) too high. In rev-vdW-DF2, 29 differences between them of over 0.2 eV (0.87 on average) were 58% off, and 86% had the right sign. So rev-vdW-DF2 missed our pass mark (0.2 eV and 25%, with differences under 50% off and 85% right in sign). RPBE met it. Trends between faces are barely tested. No measured case had a halogen, a precursor or a large ligand, or was on Mo or a silicide.", "A random 162 steps were searched again on PET-MAD alone, about three times as hard and from another seed. In rev-vdW-DF2 its top was over 0.1 eV lower (about 14% of a typical barrier) in 24, and that much higher in 11. Only 10 of the lower ones were converged saddles that lead to the products, and those were at most 0.5 eV lower.", "As a test of the program alone, VASP made r²SCAN+rVV10 single points on the same structures for 1099 steps of smaller fragments without spin. Its barriers differed from our DFT code's by a mean 0.004 eV (0.6% of their mean size), and by at most 0.03."], "outcome": "The top is a saddle that was converged on DFT's forces, with a negative curvature along its mode. DFT relaxations from its two sides gave the structures before and after it. Those could stop at 0.05 eV/Å, so either may be a shelf and no true minimum.", "top_above_the_reactants_eV": {"rev-vdW-DF2": 1.22, "r²SCAN+rVV10": 1.26, "optB88-vdW": 1.27, "RPBE": 1.52, "range": "0.30 eV, 23% of their mean size (0.05 eV without RPBE)"}, "top_above_the_free_molecule_eV": {"rev-vdW-DF2": 1.09, "r²SCAN+rVV10": 1.13, "optB88-vdW": 1.11, "RPBE": 1.57, "range": "0.48 eV, 39% of their mean size (0.04 eV without RPBE)", "signs": "agree"}, "reaction_energy_eV": {"rev-vdW-DF2": -0.79, "r²SCAN+rVV10": -0.98, "optB88-vdW": -0.72, "RPBE": -0.4, "range": "0.58 eV, 80% of their mean size (0.26 eV without RPBE)", "signs": "agree"}, "rates": {"about": "By transition-state theory, at kT/h over the highest in free energy of the top and the two sides, with no tunnelling, diffusion or count of equivalent paths. Where two fragments meet, a constant is per site, and is to be multiplied by both coverages. The adsorbate's atoms vibrate harmonically on a rigid slab, with imaginary modes and those under 50 cm⁻¹ raised to that, which understates the entropy of what is loosely bound.", "°C": [200, 300, 400], "forward": {"rev-vdW-DF2_zero_point_change_to_the_top_eV": -0.12, "rev-vdW-DF2_prefactor_over_the_top_at_300_°C_per_s": "6.6e+09", "log10_rate_constant_per_s": {"rev-vdW-DF2": [-1.8, 0.2, 1.6], "r²SCAN+rVV10": [-2.2, -0.2, 1.3], "optB88-vdW": [-2.3, -0.3, 1.2], "RPBE": [-5.0, -2.5, -0.7], "range": [3.2, 2.7, 2.3], "range_without_RPBE": [0.5, 0.5, 0.4]}}, "backward": {"rev-vdW-DF2_zero_point_change_to_the_top_eV": -0.05, "rev-vdW-DF2_prefactor_over_the_top_at_300_°C_per_s": "9.6e+12", "log10_rate_constant_per_s": {"rev-vdW-DF2": [-8.0, -4.3, -1.7], "r²SCAN+rVV10": [-10.5, -6.3, -3.4], "optB88-vdW": [-7.8, -4.1, -1.5], "RPBE": [-7.1, -3.5, -1.0], "range": [3.4, 2.8, 2.4], "range_without_RPBE": [2.7, 2.2, 1.9]}}, "from_the_gas": {"about": "Of an ideal gas that is trapped at every collision, and then either leaves or takes this step, on 15 sites a nm².", "collisions_per_site_and_s_at_10_Pa": [20000.0, 18000.0, 17000.0], "log10_chance_per_collision": {"rev-vdW-DF2": [-13.1, -11.1, -9.7], "r²SCAN+rVV10": [-13.5, -11.5, -10.0], "optB88-vdW": [-13.3, -11.3, -9.9], "RPBE": [-18.2, -15.4, -13.3], "range": [5.1, 4.3, 3.6], "range_without_RPBE": [0.4, 0.4, 0.3]}}}, "in_rev-vdW-DF2": {"apart": {"CH4*": "no bond to the slab", "CH3*": "C to 1 Si and 1 Zr; H to 1 Zr", "H*": "H to 1 Si and 1 Zr"}, "along_the_path": {"before": {"eV_against_the_top_on_the_structures_mesh": -1.19, "parting_C1–H2_Å": 1.1, "bonded": "no bond to the slab"}, "top": {"eV_against_the_top_on_the_structures_mesh": 0.0, "parting_C1–H2_Å": 1.66, "bonded": "C to 1 Zr; H to 1 Si and 1 Zr"}, "after": {"eV_against_the_top_on_the_structures_mesh": -0.14, "parting_C1–H2_Å": 2.21, "bonded": "C to 1 Zr; H to 1 Si and 1 Zr"}}, "at_the_top": {"bonds_to_the_slab_Å": {"C1–Zr(s)": [2.52], "H2–Si(s)": [1.69], "H2–Zr(s)": [2.03]}, "own_bonds_Å": {"C1–H3": 1.1, "C1–H4": 1.1, "C1–H5": 1.1}, "bader_charge_e": -0.72, "bader_charges_e": {"C1": -0.36, "H2": -0.37, "H3": 0.0, "H4": 0.0, "H5": 0.0}, "work_function_eV": {"clean": 4.95, "with_it": 4.88}, "d_band_centre_of_the_bonded_atoms_when_clean_eV": 1.3, "largest_move_of_a_slab_atom_Å": 0.25, "wavenumbers_cm-1": "592i 96 237 277 316 498 853 858 1100 1358 1393 1395 2918 3006 3021", "structure_Å": "C1 0.00 0.00 1.68; H2 1.01 -0.68 0.56; H3 -0.12 -1.01 2.11; H4 0.89 0.48 2.12; H5 -0.89 0.60 1.94; Zr(s) -0.23 0.15 -0.82; Si(s) 2.06 -1.38 -0.57"}}, "notes": ["No barrier was sought between the gas and its adsorbed state."], "run_times": ["a search for a fragment's poses with the learned potential PET-MAD (59 atoms): 55 s on 16 vCPUs (AMD EPYC).", "a search for a step's saddles with the learned potential PET-MAD (59 atoms): 753 s on 16 vCPUs (AMD EPYC).", "rev-vdW-DF2 search for a saddle and its ends in our DFT code, with the learned potential PET-MAD choosing the steps (59 atoms): 2,413 s on 16 vCPUs (Intel Xeon).", "rev-vdW-DF2 relaxation of a slab in our DFT code (54 atoms): 18 s on 16 vCPUs (AMD EPYC).", "rev-vdW-DF2 single point on a slab in our DFT code, with a search for lower electronic states, 3 runs (54 to 59 atoms): 11 to 153 s each on 16 vCPUs (AMD EPYC).", "r²SCAN+rVV10 single point on a slab in our DFT code, with a search for lower electronic states, 2 runs (54 to 59 atoms): 105 to 124 s each on 16 vCPUs (Intel Xeon).", "optB88-vdW single point on a slab in our DFT code, with a search for lower electronic states, 2 runs (54 to 59 atoms): 40 to 50 s each on 16 vCPUs (Intel Xeon).", "RPBE single point on a slab in our DFT code, with a search for lower electronic states, 2 runs (54 to 59 atoms): 16 to 24 s each on 16 vCPUs (AMD EPYC).", "searches for saddles and their ends with a learned potential, and not DFT (59 atoms): 15 s on one shared H100.", "rev-vdW-DF2 force constants of an adsorbate by finite differences in our DFT code (59 atoms): 177 s on 16 vCPUs (AMD EPYC)."]}